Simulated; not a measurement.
{"formula": "La2Cu15Zn2", "space_group": "R-3m", "property": "relaxed structure and formation energy", "method": {"name": "r²SCAN", "program": "dft", "known_error": "On alloys and other crystals with few anions or none in our tests, it missed measured formation enthalpies by 0.05 eV per atom and volumes by 1.5% on average. Its competing phases and elements may have used any of our builds. Put on one zero, their energies agreed within 0.13 meV per atom in nine of ten, but about one magnetic run in fifty ended in another state."}, "notes": ["A learned potential took the relaxation's first steps, and DFT finished it. No distortion of lower symmetry was looked for, except any that an order of spins or orbitals brings, so the crystal may be unstable against one.", "The hull is built from a list of measured and predicted phases of these elements, in the same method. Most of those were relaxed by a learned potential and then loosely by DFT, which in a few left the potential's cell as it was.", "In our tests the cohesive energies of 22 transition metals missed by 0.4 eV per atom on average, and a compound carries its elements' errors in proportion.", "The states at the Fermi level are averaged over about 0.1 eV.", "A label such as Cu1 counts that element's sites, in the structure's order.", "The formation energy is relative to double hcp La, fcc Cu and hcp Zn.", "Our list of phases has no other structure of this formula, so none was compared."], "structure": {"cell": {"a": 8.611, "c": 12.644}, "sites": [["La", "6c", 0, 0, 0.3499], ["Cu", "9d", 0.5, 0, 0.5], ["Cu", "18f", 0.2916, 0, 0], ["Cu", "18h", 0.1638, 0.8362, 0.1776], ["Zn", "6c", 0, 0, 0.0993]], "relaxed_in": "r²SCAN", "before_relaxation": {"source": "a calculated one from the Alexandria database", "space_group": "R-3m", "cell": {"a": 8.723, "c": 12.753}, "sites": [["La", "6c", 0, 0, 0.3494], ["Cu", "9d", 0.5, 0, 0.5], ["Cu", "18f", 0.2941, 0, 0], ["Cu", "18h", 0.1646, 0.8354, 0.1784], ["Zn", "6c", 0, 0, 0.1005]]}}, "values": {"formation_energy_eV_per_atom": -0.105, "energy_above_hull_meV_per_atom": 32, "cohesive_energy_eV_per_atom": 3.75, "band_gap_eV": 0.0, "states_at_fermi_level_per_eV_per_atom": 0.53, "unenhanced_sommerfeld_coefficient_mJ_per_K2_per_mol_of_atoms": 1.24, "density_g_per_cm3": 8.35, "volume_Å3_per_atom": 14.24, "magnetic_order": "none", "dimensions_of_bonding": 3, "is_polar": false, "nearest_neighbours_Å": {"Cu–Cu": 2.47, "Zn–Zn": 2.51, "La–Cu": 3.07}, "neighbours": {"La": "18 Cu at 3.07 to 3.40 Å, 1 Zn at 3.17 Å and 1 La at 3.80 Å", "Cu1": "8 Cu at 2.47 Å, 2 Zn at 2.63 Å and 2 La at 3.40 Å [icosahedron]", "Cu2": "8 Cu at 2.47 to 2.66 Å, 2 Zn at 2.81 Å and 2 La at 3.07 Å [distorted icosahedron]", "Cu3": "8 Cu at 2.47 to 2.66 Å, 1 Zn at 2.64 Å and 3 La (1 at 3.08, 1 at 3.25 and 1 at 3.27 Å) [distorted icosahedron]", "Zn": "1 Zn at 2.51 Å, 12 Cu (3 at 2.63, 3 at 2.64 and 6 at 2.81 Å) and 1 La at 3.17 Å"}, "lowest_mixture_of_other_formulas": [{"formula": "LaCu13", "space_group": "Fm-3c", "share_of_atoms": 0.567, "formation_energy_eV_per_atom": -0.077, "structure_is_from": "the Materials Project"}, {"formula": "LaCu5Zn", "space_group": "Pnma", "share_of_atoms": 0.312, "formation_energy_eV_per_atom": -0.18, "structure_is_from": "Alexandria"}, {"formula": "LaCu2Zn3", "space_group": "P6/mmm", "share_of_atoms": 0.121, "formation_energy_eV_per_atom": -0.313, "structure_is_by_analogy": true}], "energy_above_that_mixture_meV_per_atom": 32}, "notes_on_the_results": {"notes": ["The relaxed crystal is itself among the listed phases, one from Alexandria.", "No lower state came from starting with parallel spins."]}, "run_times": {"relaxation_and_ground_state": ["The learned potential PET-MAD, first guess at the structure, which DFT may not use (19 atoms): 13 s on 4 vCPUs (AMD EPYC).", "r²SCAN single point, 5 runs (19 atoms): from 17 s (112 k-points, light settings) to 34 s (50 k-points, spin-polarised) on 4 vCPUs, summing to 2.3 min.", "r²SCAN relaxation (19 atoms, 175 k-points, 5 steps): 64 s on 4 vCPUs (Intel Xeon 6975P-C).", "r²SCAN relaxation (19 atoms, 400 k-points, 4 steps): 41 s on 16 vCPUs (Intel Xeon).", "r²SCAN single point with band energies (19 atoms, 175 k-points, bands at 98 k-points): 30 s on 16 vCPUs (Intel Xeon).", "Together these used 33 vCPU-minutes."]}}